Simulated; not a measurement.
{"formula": "Cs2GeCl6", "space_group": "Fm-3m", "property": "point defect", "of": {"defect": "Cs vacancy"}, "method": {"name": "HSE06 supercell at one k-point, with the atoms held where r²SCAN+rVV10 left them after a search in PBEsol, and corrected for its size", "program": "VASP 6.6.1, with our DFT code for the band gap and the permittivities, and pydefect 0.10.1 for the correction", "known_error": "This sort of defect wasn't checked systematically, but donors' levels deeper than 0.1 eV were 0.3 eV from measured ones on average, and anion vacancies' 0.5 eV; it binds localised holes less deeply than our study in r²SCAN, by up to 2 eV in the widest gaps."}, "notes": ["Charges from +3 to −1 were calculated, in a supercell of 54 atoms whose images lie 12.4 Å apart. There, at one mean-value k-point, away from Γ, VASP relaxed 17 defect structures with PBEsol, and then, with r²SCAN+rVV10, the best at each charge that the defect held. A relaxation stops, often at its first step in the second functional, once it is predicted to gain under 4 meV more in the first or 8 meV in the second, and that gain is counted. One that runs out of steps may have up to 50 meV left. The size correction (after Kumagai and Oba) uses a static permittivity of 5.0.", "Only the nearest neighbours are listed, so longer bonds may be left out.", "The remaining notes are on the crystal's structure and ground state.", "The gap of a halide in r²SCAN+rVV10 is typically 25 to 35% too narrow, by our tests."], "caution": "Some of these results are doubtful; see the notes after them.", "values": {"host_band_gap_eV": 3.46, "stable_charges": [1, -1], "transition_levels": [{"charges": "+1/-1", "above_valence_band_eV": 1.22, "below_conduction_band_eV": 2.25}]}, "structure": {"cell": {"a": 10.147}, "sites": [["Cs", "8c", 0.25, 0.25, 0.25], ["Ge", "4a", 0, 0, 0], ["Cl", "24e", 0.2281, 0, 0]], "relaxed_in": "r²SCAN+rVV10", "starting_structure": "a measured one from the Crystallography Open Database"}, "ground_state": {"method": "r²SCAN+rVV10", "program": "our DFT code", "energy_above_hull_meV_per_atom": 0, "magnetic_order": "none"}, "notes_on_the_results": {"notes": ["VASP then ran HSE06 on four of the defect's structures and on the perfect cell, with the atoms held. Those are the states that were stable in r²SCAN or might become so, and the hybrid hasn't tested any other charge. The valence-band top is the perfect cell's highest level, moved by r²SCAN's step from its k-point to the true top, and the gap of 3.5 eV is HSE06's by our DFT code.", "As the Fermi level rises through the gap, the defect's charge goes from +1 to −1. (+1/−1) lies 1.22 eV above the valence-band top and 2.25 eV below the conduction-band bottom. It takes more than one electron at once (negative U), and there the charge 0 lies 0.48 eV higher.", "Counting from the valence-band top, the study from r²SCAN+rVV10's energies, in the same gap, has (+2/+1) at 0.23 eV; (+1/0) unsettled at 0.52 eV; (0/−1) at 1.57 eV. That study's energy at a charge of 0 isn't plain r²SCAN's, whose self-interaction tends to spread a carrier. The trapped hole's energy is taken from its orbital, as calculated in the same structure without that carrier.", "At a charge of −1, its 12 nearest Cl (at first 3.59 Å away) move about 0.05 Å outwards. At a charge of +1, one Cl atom nearby moves 2.7 Å towards the site, and then has 1 Cl at 2.02 Å, while 2 other Cl atoms move 1.9 to 2.6 Å towards the site.", "At a charge of +2, HSE06 leaves a force of 0.7 eV/Å, net of any in the perfect cell, on an atom of a localised state that misses being stable by 0.13 eV, so that state might gain up to some tenths of an eV by relaxing. With self-interaction taken out, the study in r²SCAN traps a hole 1.57 eV from the valence-band top, at a charge of 0. Methods can differ by half an eV or more on such a carrier, even on one structure.", "HSE06 often makes so wide a gap too narrow, by a few tenths of an eV or, in the widest, by over 2 eV, so levels may lie further from one edge or both than is given, and one just inside the true gap may be missed."]}, "run_times": {"this_property": ["Our DFT code, r²SCAN single point, 2 runs (9 atoms): 6 s (4×4×4 k-mesh) and 7 s (6×6×6 k-mesh) on 4 vCPUs (AMD EPYC).", "Our DFT code, r²SCAN single point with band energies, 2 runs (9 atoms, 4×4×4 k-mesh): 6 s (bands at 20 k-points) and 6 s (bands at 2 k-points) on 4 vCPUs (AMD EPYC).", "Our DFT code, HSE06 single point (9 atoms, 4×4×4 k-mesh): 11 s on 16 vCPUs (AMD EPYC).", "Our DFT code, r²SCAN single point with band energies (9 atoms, 4×4×4 k-mesh, bands at 4 k-points): 7 s on 4 vCPUs (Intel Xeon).", "Our DFT code, r²SCAN DFPT Γ-point phonons, permittivity and Born charges with their ground state (9 atoms, 4×4×4 k-mesh, further k-points of its own for the field's response): 11 s on 16 vCPUs (AMD EPYC).", "pydefect, finite-size charge corrections, 25 runs: 1 to 3 s each on 4 vCPUs, summing to 53 s.", "Its runs, timed or not, include those on the perfect crystal, and the semilocal search for the defect's structures."]}}